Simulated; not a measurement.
{"formula": "PdTeSe4", "space_group": "C2/m", "property": "plasma frequency and Fermi velocity", "method": {"name": "r²SCAN+rVV10", "program": "The DFT code and BoltzTraP2 26.3.1", "known_error": "In our tests on 28 metals, its plasma frequencies missed the measured ones by 13% in the median and were mostly too high, most of all in the magnets Fe and FeSn, at 1.7 and 2.6 times the measured."}, "notes": ["BoltzTraP2 interpolated the bands from 2770 irreducible k-points. The sums over the Fermi surface are at 300 K, without spin–orbit coupling. The plasma frequency is Drude's, unscreened. All electrons are taken to have one mean free path λ, which isn't calculated. Correlations that make electrons heavier are left out."], "caution": "Some of these results are doubtful; see the notes after them.", "structure": {"cell": {"a": 11.629, "b": 3.756, "c": 8.367, "beta": 125.11}, "sites": [["Pd", "2a", 0, 0, 0], ["Te", "2d", 0, 0.5, 0.5], ["Se", "4i", 0.1527, 0, 0.8008], ["Se", "4i", 0.3529, 0, 0.7804]], "relaxed_in": "r²SCAN+rVV10", "starting_structure": "a calculated one from the Alexandria database"}, "values": {"plasma_frequency_eV": 1.23, "rms_fermi_velocity_1e5_m_per_s": 3.86, "resistivity_times_mean_free_path_1e-16_ohm_m2": 131, "lowest_plasma_frequency_eV": 0.95, "highest_plasma_frequency_eV": 1.59, "resistivity_times_mean_free_path_along_best_axis_1e-16_ohm_m2": 86.8, "resistivity_times_mean_free_path_along_worst_axis_1e-16_ohm_m2": 190}, "ground_state": {"method": "r²SCAN+rVV10", "program": "dft", "energy_above_hull_meV_per_atom": 57, "magnetic_order": "none"}, "notes_on_the_results": {"notes": ["The plasma frequency is 1.59 eV along a, 1.07 normal to the ab plane and 0.95 along b, with a root mean square of 1.23. On their own k-mesh, these sums have 0.097 states per eV and atom at the Fermi level.", "The resistivity times λ is 86.8 × 10⁻¹⁶ Ω m² at 2° from a, 164 at 2° from the normal to the ab plane and 190 along b, with a harmonic mean of 131.", "In this method it has few carriers, whose number rests on a slight overlap of the bands, so these figures are only rough."]}, "run_times": {"this_property": ["r²SCAN+rVV10 single point with band energies, 8 runs (6 atoms, 300 k-points): from 8 s (bands at 137 k-points) to 21 s (bands at 1,385 k-points) on 16 vCPUs, summing to 1.8 min.", "BoltzTraP2, band interpolation and Boltzmann transport, 4 runs (6 atoms, 3 bands): from 4 s (137 irreducible k-points) to 56 s (2,770 irreducible k-points) on 4 vCPUs (AMD EPYC), summing to 71 s.", "Together these used 33 vCPU-minutes."]}}